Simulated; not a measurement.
{"formula": "C5H7N5O6", "space_group": "P-1", "property": "electric field gradients and quadrupole couplings", "method": {"name": "r²SCAN+rVV10", "program": "dft", "known_error": "In our tests on 74 crystals, 83 quadrupole couplings of various elements lay typically 10% from the measured ones, and within 25% four times in five, though small ones can be far off."}, "notes": ["The gradients are for atoms at rest. Vzz is the tensor's principal value of largest size. A coupling is the size of eQVzz/h, for the isotope's tabulated quadrupole moment Q (Stone, IAEA, INDC(NDS)-0833, 2021). A site's number counts its element's sites in the structure's order.", "Our tests had no ²H, and no ¹⁴N in a molecule. Where water or a CH₃, NH₃ or NH₄ group turns, a measured coupling is an average, and can be far smaller.", "The remaining notes are on the crystal's structure and ground state.", "In a crystal of molecules, the gap in r²SCAN+rVV10 was typically 35 to 45% narrower than by G₀W₀ in our tests."], "caution": "Some of these results are doubtful; see the notes after them.", "values": {"sites": {"C1": {"Vzz_1e21_V_per_m2": -3.06, "asymmetry": 0.34}, "C2": {"Vzz_1e21_V_per_m2": 2.01, "asymmetry": 0.24}, "C3": {"Vzz_1e21_V_per_m2": -2.1, "asymmetry": 0.2}, "C4": {"Vzz_1e21_V_per_m2": 2.06, "asymmetry": 0.75}, "C5": {"Vzz_1e21_V_per_m2": 2.83, "asymmetry": 0.79}, "H1": {"Vzz_1e21_V_per_m2": 2.8, "asymmetry": 0.06, "isotope": "2H", "quadrupole_coupling_size_MHz": 0.194, "highest_NQR_line_MHz": 0.148}, "H2": {"Vzz_1e21_V_per_m2": 2.68, "asymmetry": 0.22, "isotope": "2H", "quadrupole_coupling_size_MHz": 0.186, "highest_NQR_line_MHz": 0.15}, "H3": {"Vzz_1e21_V_per_m2": 2.3, "asymmetry": 0.17, "isotope": "2H", "quadrupole_coupling_size_MHz": 0.159, "highest_NQR_line_MHz": 0.126}, "H4": {"Vzz_1e21_V_per_m2": 1.8, "asymmetry": 0.2, "isotope": "2H", "quadrupole_coupling_size_MHz": 0.124, "highest_NQR_line_MHz": 0.1}, "H5": {"Vzz_1e21_V_per_m2": 2.45, "asymmetry": 0.2, "isotope": "2H", "quadrupole_coupling_size_MHz": 0.169, "highest_NQR_line_MHz": 0.135}, "H6": {"Vzz_1e21_V_per_m2": 3.88, "asymmetry": 0.11, "isotope": "2H", "quadrupole_coupling_size_MHz": 0.268, "highest_NQR_line_MHz": 0.208}, "H7": {"Vzz_1e21_V_per_m2": 3.52, "asymmetry": 0.12, "isotope": "2H", "quadrupole_coupling_size_MHz": 0.244, "highest_NQR_line_MHz": 0.19}, "O1": {"Vzz_1e21_V_per_m2": -12.1, "asymmetry": 0.82, "isotope": "17O", "quadrupole_coupling_size_MHz": 7.5, "highest_NQR_line_MHz": 2.04}, "O2": {"Vzz_1e21_V_per_m2": 21.1, "asymmetry": 0.94, "isotope": "17O", "quadrupole_coupling_size_MHz": 13.1, "highest_NQR_line_MHz": 3.49}, "O3": {"Vzz_1e21_V_per_m2": -13.9, "asymmetry": 0.44, "isotope": "17O", "quadrupole_coupling_size_MHz": 8.62, "highest_NQR_line_MHz": 2.5}, "O4": {"Vzz_1e21_V_per_m2": 21.6, "asymmetry": 0.69, "isotope": "17O", "quadrupole_coupling_size_MHz": 13.4, "highest_NQR_line_MHz": 3.73}, "O5": {"Vzz_1e21_V_per_m2": -14.1, "asymmetry": 0.73, "isotope": "17O", "quadrupole_coupling_size_MHz": 8.73, "highest_NQR_line_MHz": 2.41}, "O6": {"Vzz_1e21_V_per_m2": 21.4, "asymmetry": 0.76, "isotope": "17O", "quadrupole_coupling_size_MHz": 13.2, "highest_NQR_line_MHz": 3.64}, "N1": {"Vzz_1e21_V_per_m2": -6.15, "asymmetry": 0.53, "Vzz_axis": "at 90° to the line to its nearest atom, an H", "isotope": "14N", "quadrupole_coupling_size_MHz": 3.04, "highest_NQR_line_MHz": 2.68}, "N2": {"Vzz_1e21_V_per_m2": -4.64, "asymmetry": 0.89, "Vzz_axis": "at 90° to the line to its nearest atom, an H", "isotope": "14N", "quadrupole_coupling_size_MHz": 2.29, "highest_NQR_line_MHz": 2.23}, "N3": {"Vzz_1e21_V_per_m2": 3.58, "asymmetry": 0.43, "Vzz_axis": "at 89° to the line to its nearest atom, an H", "isotope": "14N", "quadrupole_coupling_size_MHz": 1.77, "highest_NQR_line_MHz": 1.52}, "N4": {"Vzz_1e21_V_per_m2": -7.14, "asymmetry": 0.61, "Vzz_axis": "at 89° to the line to its nearest atom, an H", "isotope": "14N", "quadrupole_coupling_size_MHz": 3.53, "highest_NQR_line_MHz": 3.18}, "N5": {"Vzz_1e21_V_per_m2": 0.25, "asymmetry": 0.67, "Vzz_axis": "at 88° to its shortest bond (to O)", "isotope": "14N", "quadrupole_coupling_size_MHz": 0.123, "highest_NQR_line_MHz": 0.113}}}, "structure": {"cell": {"a": 4.855, "b": 7.303, "c": 11.969, "alpha": 81.89, "beta": 79.07, "gamma": 74.49}, "sites": [["C", "2i", 0.0063, 0.219, 0.1571], ["C", "2i", 0.0819, 0.994, 0.2962], ["C", "2i", 0.0904, 0.0531, 0.7682], ["C", "2i", 0.1181, 0.3312, 0.6457], ["C", "2i", 0.1676, 0.8779, 0.3956], ["H", "2i", 0.0092, 0.3476, 0.1013], ["H", "2i", 0.1047, 0.628, 0.4885], ["H", "2i", 0.2582, 0.8946, 0.9206], ["H", "2i", 0.2603, 0.2364, 0.2828], ["H", "2i", 0.3048, 0.2621, 0.7908], ["H", "2i", 0.4622, 0.5999, 0.6563], ["H", "2i", 0.4845, 0.7838, 0.5755], ["O", "2i", 0.2089, 0.4758, 0.6164], ["O", "2i", 0.209, 0.6044, 0.0541], ["O", "2i", 0.3221, 0.9099, 0.4571], ["O", "2i", 0.4503, 0.8218, 0.0348], ["O", "2i", 0.4378, 0.2985, 0.3602], ["O", "2i", 0.5037, 0.4036, 0.8261], ["N", "2i", 0.0557, 0.7187, 0.4167], ["N", "2i", 0.1355, 0.9113, 0.8552], ["N", "2i", 0.1387, 0.1644, 0.2471], ["N", "2i", 0.187, 0.2138, 0.7421], ["N", "2i", 0.3846, 0.6724, 0.087]], "relaxed_in": "r²SCAN+rVV10", "starting_structure": "a measured one from the Crystallography Open Database"}, "ground_state": {"method": "r²SCAN+rVV10", "program": "dft", "energy_above_hull_meV_per_atom": 254, "magnetic_order": "none"}, "notes_on_the_results": {"notes": ["By Löwdin's projections, N1's p orbital along the axis of Vzz holds 1.55 electrons, and the two across it 1.25 each on average; N2's p orbital along the axis of Vzz holds 1.48 electrons, and the two across it 1.25 each on average; N4's p orbital along the axis of Vzz holds 1.56 electrons, and the two across it 1.25 each on average. These counts move charge from anions to cations, so they compare only between sites with like neighbours, and to about 0.03 electron. In our tests such counts followed large changes of a gradient, but not always those of about 10%.", "Where the asymmetry is near 1, Vzz's sign and axis say little.", "The remaining notes are on the crystal's structure and ground state.", "Its volume ends 8% smaller than in the measured structure from which it began. The calculation leaves out thermal and zero-point expansion."]}, "run_times": {"this_property": ["r²SCAN+rVV10 single point with electric field gradients (46 atoms, 112 k-points): 23 s on 16 vCPUs (AMD EPYC).", "r²SCAN+rVV10 single point (46 atoms, 112 k-points): 32 s on 16 vCPUs (AMD EPYC).", "Together these used 15 vCPU-minutes."]}}